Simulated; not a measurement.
{"material": "amorphous Si₇₆La₁₈Al₆ oxynitride with 59% N", "nominal_atomic_percent": {"Al": 2.45, "La": 7.34, "N": 34.94, "O": 24.28, "Si": 31.0}, "how_its_cells_were_made": "The learned potential PET-MAD-S 1.6 cooled 6 melts of about 102 atoms (starting temperature 3400 to 3800 K) at 74 to 83 K/ps, with its pressure corrected to DFT's, to 45% of their starting temperature, and then to 300 K in a few ps. VASP, in r²SCAN+rVV10 without spin, then relaxed each glass's atoms and volume at 0 K. Springs kept the hot anions from pairing. So fast a quench leaves more disorder than a real glass has, and the composition may really crystallise or unmix.", "cell": "Number 3 of 6. One cell's values scatter about the glass's.", "atoms_in_the_cell": {"Al": 3, "La": 7, "N": 34, "O": 24, "Si": 30}, "structure": {"method": "A learned potential's quench, last relaxed in r²SCAN+rVV10 by our DFT code.", "cubic_cell_side_angstrom": 10.73, "positions_angstrom": {"Al": [[8.81, 5.74, 4.01], [1.9, 5.04, 10.54], [1.91, 7.77, 0.0]], "La": [[4.17, 5.96, 5.44], [6.85, 8.56, 6.8], [5.23, 1.8, 6.55], [2.93, 10.12, 4.06], [7.87, 4.06, 10.3], [0.56, 3.59, 4.19], [6.6, 2.82, 2.69]], "N": [[1.63, 0.85, 9.62], [8.93, 0.87, 4.54], [8.49, 2.79, 1.49], [9.21, 10.67, 7.58], [9.51, 0.14, 1.66], [4.97, 7.37, 10.71], [2.6, 7.59, 6.96], [2.17, 5.27, 3.25], [4.72, 4.56, 3.32], [2.85, 0.36, 1.33], [0.86, 6.47, 0.98], [5.38, 10.11, 10.52], [2.41, 2.33, 7.41], [3.54, 4.88, 0.65], [9.71, 1.86, 9.81], [2.96, 9.1, 10.0], [8.79, 2.34, 7.05], [4.43, 1.29, 8.82], [6.27, 5.08, 1.08], [0.88, 0.93, 3.3], [9.96, 9.25, 3.83], [2.54, 10.57, 7.14], [4.74, 9.48, 2.3], [3.11, 1.42, 4.93], [9.31, 6.07, 10.21], [7.1, 1.51, 9.19], [5.49, 7.19, 2.82], [1.21, 3.75, 9.41], [0.28, 3.89, 6.6], [0.57, 2.23, 0.98], [8.39, 5.11, 7.69], [9.18, 8.08, 1.55], [7.25, 9.59, 3.48], [5.84, 5.1, 9.16]], "O": [[2.19, 6.48, 9.49], [5.38, 1.51, 0.87], [7.18, 5.06, 3.62], [8.04, 7.33, 4.11], [9.56, 5.54, 2.37], [9.09, 4.25, 5.02], [0.8, 9.31, 0.53], [5.01, 8.71, 4.95], [1.49, 7.9, 3.52], [5.88, 3.96, 6.63], [0.61, 8.99, 8.29], [9.34, 9.58, 9.97], [2.94, 7.56, 1.62], [5.22, 8.72, 8.24], [0.94, 9.1, 5.67], [0.39, 1.18, 5.93], [6.89, 0.01, 6.08], [2.7, 2.85, 2.45], [2.53, 5.03, 7.36], [8.95, 7.89, 8.05], [10.36, 6.65, 4.83], [0.21, 6.29, 7.93], [6.06, 6.41, 6.67], [6.04, 1.15, 4.1]], "Si": [[3.37, 4.38, 2.33], [9.52, 1.02, 6.2], [1.78, 9.05, 7.11], [1.76, 1.59, 2.01], [7.3, 0.23, 4.52], [2.07, 10.34, 10.69], [9.81, 6.48, 1.06], [2.02, 1.23, 6.17], [1.76, 6.67, 2.46], [5.12, 5.56, 10.63], [8.58, 8.51, 3.17], [9.42, 6.31, 8.55], [4.65, 8.78, 9.72], [4.61, 0.05, 1.16], [9.32, 3.96, 6.65], [6.48, 5.12, 7.61], [0.23, 8.1, 4.58], [9.76, 9.31, 8.43], [4.57, 7.86, 1.55], [0.67, 2.24, 10.0], [8.61, 1.38, 8.54], [5.77, 8.74, 3.51], [10.1, 0.18, 3.34], [9.82, 9.46, 0.77], [2.86, 1.0, 8.44], [5.98, 5.55, 2.68], [1.83, 6.45, 7.87], [5.69, 0.95, 9.86], [9.58, 1.73, 0.89], [1.52, 3.73, 7.7]]}}, "density": {"method": "The volume that VASP's r²SCAN+rVV10 gave after the learned potential's quench.", "known_error": "It was 4% from the measured density (root mean square) in 45 oxide glasses and dense films.", "g_per_cm3": 3.7}, "thermal_conductivity": {"method": "Calculated by the harmonic theory of Allen and Feldman, in r²SCAN+rVV10 without spin, by our plane-wave PAW DFT code. That relaxed the cell's atoms again at its volume, to 0.003 eV/Å, and found its force constants by perturbation theory, at 500 eV and Γ. They were interpolated to 4×4×4 wavevectors, with the long-ranged forces of the Born charges. A mode's diffusivity sums its couplings to the others by the heat flux, and we gave that sum's delta function a Gaussian's standard deviation of 1.6 meV, which is four spacings of the lower half of the modes. The modes have Bose–Einstein statistics, and the structure is frozen at every temperature. Anharmonicity, the long free paths of sound waves, any electrons' heat and a film's interfaces are left out.", "known_error": "It usually reads low, and it failed its check on films. For about 55 bulk oxide glasses at room temperature, it gave a median 0.8 of the measured value, and 0.65 to 1.1 for eight in ten. About a quarter of those were measured as diffusivities, which we multiplied by our own heat capacities. For 19 oxide and nitride films the median was 0.8 too, but that range was 0.5 to 1.6, and it predicted the changes between one laboratory's films no better than assuming none. In–Zn and In–Ga–Zn oxides read 0.45 to 0.75, and no oxide of Hf or Zr could be checked. Other temperatures are nearly unchecked, and the cold values can be much lower still, as Si₃N₄'s was at 100 K.", "at_300_k_w_per_m_k": 0.909, "along_x_y_and_z_at_300_k_w_per_m_k": [0.862, 0.979, 0.884], "by_temperature_w_per_m_k": {"100 K": 0.362, "150 K": 0.558, "200 K": 0.71, "250 K": 0.824, "300 K": 0.909, "400 K": 1.02, "500 K": 1.09, "600 K": 1.14}}, "dielectric_response": {"method": "Perturbation theory in r²SCAN+rVV10 by our DFT code, on a shifted 2×2×2 mesh, with the ions' part from the harmonic modes at Γ. One soft mode can dominate that part in a cell.", "known_error": "These weren't themselves checked against measurements. In 356 oxide cells both constants were a median 2% above those of a method in VASP, whose static constant erred by about 25% against measured oxides. That one was 1.6 to 1.8 times too high for five of nine films with much La or Zr, and only 0.4 to 0.6 of the four highest measured constants, those of Nb₂O₅, SrTa₂O₆, LaLuO₃ and a bismuth borate.", "electronic_dielectric_constant": 3.78, "static_dielectric_constant": 13.7, "mean_born_charges_e": {"Al": 2.92, "La": 4.02, "N": -2.44, "O": -2.1, "Si": 3.22}}, "run_times": ["r²SCAN+rVV10 relaxation, perturbation theory with a field and Allen–Feldman sums in our DFT code (98 atoms): 401 s on 16 vCPUs (AMD EPYC)."]}